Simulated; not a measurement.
{"property": "capture of carriers at a defect's level", "host": "Hf₀.₅Zr₀.₅O₂ in hafnia's polar orthorhombic form, with Hf and Zr in alternate (001) planes", "formula": "HfZrO4", "space_group": "Pc", "defect": "W on a site of Hf next to a vacancy of Zr", "symbol": "W_Hf–v_Zr", "level": "(0/-1)", "method": "Every value is calculated by DFT, and not measured, in our plane-wave PAW DFT code. Each is under its method's name: the screened hybrid HSE06; DD-r²SCAN, which is r²SCAN with a share of 1/ε∞ = 0.205 of unscreened exact exchange; the middle-range hybrid HISS; or plain r²SCAN, whose gap is too narrow. The cell has 144 sites, on r²SCAN's lattice, with one mean-value k-point and smooth cutoffs centred on 510 eV (HSE06 and HISS) and 540 eV (DD-r²SCAN and r²SCAN). Each charge's start came from a search of many sites, shapes and spins in r²SCAN and HSE06, on an earlier build. HSE06 relaxed those starts. To find two states that a downhill path joins, one charge's structure is then given the other charge and relaxed. Each method relaxed both states at those spins, and followed each along the line through the minima, with closed shells kept unpolarised. Lower electronic states were searched for at both minima's structures, and not at the other points. The points take a looser SCF tolerance than the default, which moved a test's energy by under 0.2 meV. Where the carrier leaves its orbital on the defect, the difference of the two curves is extended as a straight line. Levels have Kumagai and Oba's correction (Phys. Rev. B 89, 195205), and count from that method's own band edges. The ions beyond the cell are added, as a second vibration that a point charge displaces, to the relaxation energies, Huang–Rhys factors, light, barriers and cross-sections. Cross-sections follow Alkauskas, Yan and Van de Walle (Phys. Rev. B 90, 075202), on each method's anharmonic curves. All take HSE06's electron–phonon coupling with the bands within 26 meV of the edge, uncorrected for the cell's charge, and a point charge's Sommerfeld factor at HSE06's harmonic mean mass. That analysis is by our own code. There is no spin–orbit coupling, dispersion term, vibrational entropy or narrowing of the gap by vibrations.", "lab_check": {"result": "This kind missed most of the marks that were set before it was compared with measurements. Only its levels passed. The figures are HSE06's, mostly for Si, Ge and GaN, and no gate oxide or silicon nitride was checked.", "levels": "Passed in HSE06 and DD-r²SCAN, and missed in the other two. 55 of 57 were found, and missed by 0.13 eV on average (10% of the gap), and by up to 0.67. DD-r²SCAN's missed by 0.13, HISS's by 0.18 and r²SCAN's by 0.28. Differences within a host missed by 0.14 eV, which is 90% of their mean size, though those over 0.2 eV had the right sign in 93% of pairs. The only three in oxides (Ga₂O₃ and ZnO) were all about 0.4 eV too shallow (34 to 71% of their depth). HSE06's gaps of GaN and AlN are 8% too narrow, and the other hybrids' 5 to 16% too wide. Oxides' gaps may be further off.", "relaxation_energies": "Missed. 20 were too large by 0.17 eV on average (53% of the measured mean), as an offset and not a factor, and the other hybrids' were larger still. In GaN about 0.07 eV of that comes from how the measured ones are defined. Changes within a host were good to 28%, and those over 0.1 eV had the right sign in 96% of pairs. Ten phonon energies were 37% too low, largely as they leave out the ions beyond the cell.", "light": "Missed. All 16 energies were too low, by 0.45 eV on average (17%; DD-r²SCAN's missed by 12% and HISS's by 11%) and by up to 1.3 in ZnO, though changes over 0.2 eV within a host all had the right sign. Ten widths in GaN were within 11% on average, but their order was unreliable.", "cross_sections": "Missed badly. 30 of 44 got a value. The 16 that release under three times their relaxation energy were off by a median factor of 10, and by up to 10⁵. The other 14 were off by a median factor of about 6,000, and by up to 10¹⁰ or more, nearly all too low, as were all 7 at attractive centres.", "barriers": "Missed. The cross-sections' own had a value for only 11, which missed by 0.02 eV on average, or as much as their size. Of the 16 classical barriers on the curves, 8 were under 0.1 eV, and the rest were 0.12 to 2.3 eV. So a high barrier or a small cross-section here doesn't show that the real capture is slow."}, "known_error": "A random sample, of 69 levels of 25 defects, was repeated in HSE06 in a cell about twice as large, at one k-point. In gaps over 2 eV the levels moved by 0.3% of the gap on average, the relaxation energies by 1.5% of their mean and the barriers by 5% of theirs. In narrower gaps those were 1.3%, 7% and 27%, the last mostly in a few cases. Cross-sections typically moved under twofold, but at worst by over 10⁵ (in Ge). By the later, fuller set of those repeats, about one in nine distances between the minima, and one in seven Huang–Rhys factors, moved by 10% or more. Searching 26 crossings in all coordinates changed their barriers by about 20% of their mean, and lowered 5 by over 0.1 eV. In a small cell, VASP's HSE06 repeated 172 sums of the two relaxation energies to 0.3% of their mean in the wider gaps, and to 0.5% in the narrower. In one more it ended in another electronic state, and was 55% higher. A barrier that rests on an extended curve is rough. Searching 61 defects again, with three times the random moves, found a lower state at 7 of their 183 stable charges (4%).", "definitions": "Q is the mass-weighted distance along the straight line from the higher charge's minimum (x = 0) to the lower's (x = 1). A charge's relaxation energy is its energy at the other's structure above its own minimum. Its phonon energy is from the cell's curvature along Q about that minimum, and its Huang–Rhys factor counts the phonons in its relaxation. A barrier on the curves is the least classical energy at which the two states meet, with the carrier at its band's edge. Tunnelling or a crossing off the line can make a real activation energy far lower, and a repulsive centre's field adds to it. Marcus's is (released − λ)²/4λ, for the mean relaxation energy λ, where the two are within twofold. A capture is inverted if it releases more than the final charge's relaxation energy. Light's energies are vertical ones, between the level and that band's edge. They're given where they lie in the gap and both charges keep the carrier on the defect, and don't show that it glows. A width is at half height, for a Gaussian. It takes one vibration along the line for all those in the cell, and so is narrower than they would give wherever soft and stiff ones both take part. A cross-section is for direct capture by many phonons alone, into one final structure, and is the coefficient over √(3kT/m), with the density-of-states mass. It leaves out capture through excited or hydrogen-like states, other vibrations, Auger capture and light, so a real one can be far larger. The carrier is taken to be in its band, though many oxides trap holes by themselves. A host's atom between the sites, with an empty site beside it, has sometimes just swung aside by about 1 Å, with its bonds whole. A small v is a vacancy.", "notes_with_values_in_HSE06_unless_they_name_another_method": ["In this host HSE06 traps a hole with no defect, about 0.35 eV from its band's edge. So a defect binds one only by as much as its level is deeper than that.", "Some of these results are doubtful; see the notes after them."], "band_gap_eV": {"HSE06": 5.62, "DD-r²SCAN": 6.33, "HISS": 6.49, "r²SCAN": 4.47}, "level_above_valence_band_eV": {"HSE06": 3.39, "DD-r²SCAN": 3.65, "HISS": 3.76, "r²SCAN": 2.78}, "distance_between_the_minima_u½Å": {"HSE06": 2.7, "DD-r²SCAN": 2.79, "HISS": 2.82, "r²SCAN": 1.9}, "longest_move_of_an_atom_Å": {"HSE06": 0.22, "DD-r²SCAN": 0.22, "HISS": 0.23, "r²SCAN": 0.12}, "part_of_each_relaxation_energy_from_ions_beyond_the_cell_eV": 0.29, "states": [{"charge": 0, "net_spin_μB": 0, "structure_in_HSE06": "A 7-fold site of Zr is empty, 3.76 Å from the W. Of the host's other atoms, these have drawn together: O–O from 2.73 to 1.45 Å. Of the host's other atoms, these have drawn apart: Zr–O from 2.16 to 3.22 Å.", "relaxation_energy_eV": {"HSE06": 1.01, "DD-r²SCAN": 1.04, "HISS": 1.1, "r²SCAN": 0.87}, "phonon_energy_meV": {"HSE06": 32, "DD-r²SCAN": 32, "HISS": 32, "r²SCAN": 38}, "Huang_Rhys_factor": {"HSE06": 26.0, "DD-r²SCAN": 27.0, "HISS": 29.0, "r²SCAN": 19.0}}, {"charge": -1, "net_spin_μB": 1, "structure_in_HSE06": "One W lies on a 7-fold site of Hf, with 7 O at 1.76 to 2.58 Å. A 7-fold site of Zr is empty, 3.75 Å from the W. Of the host's other atoms, these have drawn together: O–O from 2.73 to 1.45 Å. Of the host's other atoms, these have drawn apart: Zr–O from 2.16 to 3.23 Å.", "relaxation_energy_eV": {"HSE06": 0.98, "DD-r²SCAN": 1.03, "HISS": 1.09, "r²SCAN": 0.86}, "phonon_energy_meV": {"HSE06": 28, "DD-r²SCAN": 28, "HISS": 29, "r²SCAN": 36}, "Huang_Rhys_factor": {"HSE06": 28.0, "DD-r²SCAN": 30.0, "HISS": 31.0, "r²SCAN": 19.0}}], "electron_capture": {"reaction": "W_Hf–v_Zr(0) + e⁻ → W_Hf–v_Zr(-1)", "centre": "neutral", "energy_released_eV": {"HSE06": 2.23, "DD-r²SCAN": 2.68, "HISS": 2.74, "r²SCAN": 1.69}, "Marcus's_barrier_eV": {"HSE06": 0.38, "DD-r²SCAN": 0.65, "HISS": 0.61, "r²SCAN": 0.19}, "emitted_light_eV": {"HSE06": 1.24, "DD-r²SCAN": 1.65, "HISS": 1.64, "r²SCAN": 0.83}, "its_width_at_0_K_eV": {"HSE06": 0.48, "DD-r²SCAN": 0.49, "HISS": 0.5, "r²SCAN": 0.49}, "absorbed_light_that_frees_the_carrier_eV": {"HSE06": 3.24, "DD-r²SCAN": 3.72, "HISS": 3.84, "r²SCAN": 2.56}, "doubts_on_the_cross_section": "With the coupling at W_Hf–v_Zr(0) instead, HSE06 gives 1e-19 cm².", "direct_multiphonon_cross_section_at_300_K_cm²": {"HSE06": 1.3e-18, "DD-r²SCAN": 2.3e-21, "HISS": 5.2e-21, "r²SCAN": 1.4e-16}, "its_range_among_the_hybrids_in_decades": 2.8, "in_HSE06": {"coupling_eV_per_u½Å": 0.039, "coupling_taken_at": "W_Hf–v_Zr(-1)", "Sommerfeld_factor_at_300_K": 1.0, "coefficient_at_300_K_cm³_per_s": 1.1e-11, "cross_section_cm²": {"150 K": 3.8e-19, "450 K": 4.9e-18}, "its_activation_energy_near_300_K_eV": 0.07}}, "hole_capture": {"reaction": "W_Hf–v_Zr(-1) + h⁺ → W_Hf–v_Zr(0)", "centre": "attractive", "energy_released_eV": {"HSE06": 3.39, "DD-r²SCAN": 3.65, "HISS": 3.76, "r²SCAN": 2.78}, "Marcus's_barrier_eV": {"HSE06": 1.44, "DD-r²SCAN": 1.65, "HISS": 1.62, "r²SCAN": 1.05}, "emitted_light_eV": {"HSE06": 2.38, "DD-r²SCAN": 2.61, "HISS": 2.66, "r²SCAN": 1.9}, "its_width_at_0_K_eV": {"HSE06": 0.48, "DD-r²SCAN": 0.49, "HISS": 0.5, "r²SCAN": 0.49}, "absorbed_light_that_frees_the_carrier_eV": {"HSE06": 4.38, "DD-r²SCAN": 4.68, "HISS": 4.85, "r²SCAN": 3.64}, "doubts_on_the_cross_section": "In HSE06 the capture releases over three times its relaxation energy, where one vibration gives far too little, and other routes usually take over. The coupling along the line is very weak, as it is where symmetry forbids it, so other vibrations, or a band just past the edge, may carry the capture. An attractive centre often captures much faster through its hydrogen-like states.", "direct_multiphonon_cross_section_at_300_K_cm²": {"HSE06": "under 1e-24", "DD-r²SCAN": "under 1e-24", "HISS": "under 1e-24", "r²SCAN": 1.4e-24}, "in_HSE06": {"coupling_eV_per_u½Å": 0.0037, "coupling_taken_at": "W_Hf–v_Zr(0)", "Sommerfeld_factor_at_300_K": 9.0}}, "agreement_between_methods": {"the_level_lies": {"in the gap's upper half": "HSE06, DD-r²SCAN, HISS and r²SCAN"}, "the_lower_barrier_on_the_curves_is": {"the electron's": "HSE06, DD-r²SCAN, HISS and r²SCAN"}, "the_electron's_capture_is": {"inverted": "HSE06, DD-r²SCAN, HISS and r²SCAN"}, "the_hole's_capture_is": {"inverted": "HSE06, DD-r²SCAN, HISS and r²SCAN"}, "range_of_λ_among_the_hybrids_as_percent_of_its_mean": 10}, "atoms_in_HSE06": {"orbital_that_takes_the_carrier": "By Löwdin's projections at x = 0.5 and one k-point, which can make like atoms differ, it has 66% on W1 (mostly d), and 1% on the half of the atoms that is furthest from the defect.", "bonds_and_near_distances_that_change_most_Å_from_0_to_-1": ["O9–W1 2.233 → 2.583", "O3–W1 1.955 → 2.071", "Zr1–O9 2.268 → 2.168", "O5–W1 1.989 → 2.088", "O5–Hf1 2.392 → 2.297", "Zr2–O9 2.130 → 2.040", "O2–O13 4.884 → 4.962", "O2–O10 3.235 → 3.302", "O2–O1 3.053 → 3.119"], "shortest_distances_between_a_vacancy's_neighbours_Å": ["O–O 1.45 → 1.45 (2.73 in the perfect crystal)", "O–O 2.74 → 2.75 (2.56 in the perfect crystal)", "O–O 2.79 → 2.79 (2.56 in the perfect crystal)", "O–O 2.79 → 2.79 (2.53 in the perfect crystal)", "O–O 2.86 → 2.86 (2.66 in the perfect crystal)", "O–O 2.86 → 2.87 (2.54 in the perfect crystal)"], "columns": "atom | place at x = 0, in Å from the defect's middle | move to x = 1, in Å | moments at x = 0 and 1, in μB | Bader charges likewise", "nearest_atoms": ["W1 | 0.17 -1.35 1.29 | 0.10 0.08 0.06 | 0.00 0.77 | 3.20 2.84", "O1 | -0.23 -0.08 -2.18 | -0.01 -0.01 -0.01 | 0.00 0.00 | -0.65 -0.65", "O2 | -0.74 0.06 0.83 | -0.06 -0.02 0.05 | 0.00 -0.01 | -1.03 -1.10", "O3 | -1.07 -2.30 2.47 | -0.07 -0.03 -0.01 | 0.00 0.03 | -1.30 -1.35", "O4 | 0.63 -0.42 2.97 | 0.04 0.05 0.10 | 0.00 0.04 | -1.28 -1.30", "O5 | 1.08 -2.60 0.04 | 0.05 -0.06 0.01 | 0.00 0.03 | -1.31 -1.36", "O6 | 1.82 -0.41 0.65 | 0.07 0.03 -0.04 | 0.00 0.04 | -1.30 -1.32", "O7 | -1.67 0.12 -2.22 | -0.01 -0.01 0.00 | 0.00 0.00 | -0.79 -0.80", "O8 | 1.43 -2.68 2.48 | 0.01 0.03 0.03 | 0.00 0.00 | -1.36 -1.37", "O9 | -1.40 -2.33 0.04 | -0.13 -0.13 -0.12 | 0.00 0.01 | -1.34 -1.35", "O10 | 1.36 2.39 0.04 | 0.00 0.00 0.00 | 0.00 0.00 | -1.32 -1.32", "O11 | -1.47 2.72 0.10 | 0.00 -0.01 0.00 | 0.00 0.00 | -1.33 -1.33", "O12 | -1.39 2.86 -2.69 | 0.00 0.00 0.00 | 0.00 0.00 | -1.34 -1.34", "O13 | 1.57 2.54 -2.69 | 0.00 -0.01 0.00 | 0.00 0.00 | -1.31 -1.32", "Zr1 | -0.20 -3.73 -1.27 | -0.01 0.03 0.02 | 0.00 0.01 | 2.73 2.74", "Hf1 | 2.80 -3.75 1.25 | -0.02 0.02 -0.01 | 0.00 0.00 | 2.77 2.77", "Zr2 | -2.81 -1.40 -1.26 | -0.01 -0.02 -0.01 | 0.00 0.01 | 2.74 2.73"]}, "curves_in_HSE06": {"columns": "x | Q in u½Å | the cell's energy in eV above its own minimum, of W_Hf–v_Zr(0) | of W_Hf–v_Zr(-1). Brackets mark a point that the curve leaves out, as one charge's electrons are changing their state there or before it, and a dash one that wasn't obtained.", "points": ["-1.39 | -3.75 | 2.664 | –", "-1.09 | -2.94 | 1.450 | (3.425)", "-0.77 | -2.07 | 0.642 | 2.379", "-0.42 | -1.13 | 0.170 | 1.453", "0.00 | 0.00 | 0.000 | 0.699", "0.25 | 0.67 | 0.052 | 0.389", "0.50 | 1.35 | 0.196 | 0.172", "0.75 | 2.02 | 0.423 | 0.043", "1.00 | 2.70 | 0.723 | 0.000", "1.45 | 3.91 | 1.440 | 0.141", "1.93 | 5.20 | 2.440 | 0.600", "2.42 | 6.52 | 3.718 | 1.397", "2.94 | 7.93 | 5.358 | 2.592"]}, "repeats": {"HSE06_in_96_sites_at_one_k_point": {"level_above_valence_band_eV": 3.44, "distance_u½Å": 2.71, "relaxation_energies_eV": [1.01, 0.99], "barriers_eV": {"electron": 0.45, "hole": 1.94}, "sum_of_that_cell's_own_two_relaxation_energies_at_those_structures_eV": {"HSE06 in our DFT code": 1.346, "HSE06 in VASP 6.6.1, at 600 eV": 1.345}}}, "host_crystal": {"primitive_cell_Å": ["0.0000 5.0511 0.0000", "-0.0077 0.0000 5.0781", "5.2654 0.0000 -0.0080"], "supercell_matrix": [[-2, 1, -1], [1, -2, -1], [-1, -2, 1]], "nearest_image_Å": 12.5, "means_over_directions_in_r²SCAN": {"optical_permittivity": 4.88, "static_permittivity": 23.6, "mean_longitudinal_optical_phonon_meV": 83}, "masses_of_one_band_and_valley_in_HSE06": {"electron": {"density_of_states": 1.8, "harmonic_mean": 1.8}, "hole": {"density_of_states": 2.5, "harmonic_mean": 1.7}}}, "notes_on_the_results": {"notes_with_values_in_HSE06_unless_they_name_another_method": ["This W_Hf–v_Zr(-1) lies 1.58 eV above the lowest that was found at that charge, and so is metastable. The level between the two charges' lowest states is at 1.81 eV from the valence band's edge.", "W_Hf–v_Zr(-1) is never the lowest charge (a negative U), by at least 0.17 eV: 0 and -2 are equal at 1.65 eV from the valence band's edge."]}, "run_times": ["HSE06 relaxation and search for lower electronic states in our DFT code, 4 runs (143 atoms): 29 to 42 s each on one H100.", "HSE06 in our DFT code: both charges' relaxations, the points of both curves, and the searches for lower electronic states, 2 runs (95 to 143 atoms): 166 to 243 s each on one H100.", "HSE06 relaxation of the perfect supercell, and band edges in the primitive cell, in our DFT code, 2 runs (96 to 144 atoms): 12 to 24 s each on one H200.", "HSE06 electron–phonon couplings with the band edges in our DFT code (143 atoms): 148 s on one H100.", "DD-r²SCAN in our DFT code: both charges' relaxations, the points of both curves, and the searches for lower electronic states (143 atoms): 271 s on one H100.", "DD-r²SCAN relaxation of the perfect supercell, and band edges in the primitive cell, in our DFT code (144 atoms): 24 s on one H200.", "HISS in our DFT code: both charges' relaxations, the points of both curves, and the searches for lower electronic states (143 atoms): 345 s on one H100.", "HISS relaxation of the perfect supercell, and band edges in the primitive cell, in our DFT code (144 atoms): 34 s on one H200.", "r²SCAN in our DFT code: both charges' relaxations, the points of both curves, and the searches for lower electronic states (143 atoms): 923 s on 32 vCPUs (Intel Xeon 6975P-C).", "r²SCAN relaxation of the perfect supercell, and band edges in the primitive cell, in our DFT code (144 atoms): 17 s on 32 vCPUs (AMD EPYC)."]}